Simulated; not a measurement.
{"material": "Two layers of SnSe₂, antiparallel, with added electrons or holes", "series": ["Two layers of SnSe₂, antiparallel: the density of added electrons changes"], "method": "Plane-wave PAW DFT in VASP, for free-standing layers, in r²SCAN+rVV10, rev-vdW-DF2, rev-vdW-DF2 with spin–orbit coupling and LDA at 380 eV and 24×24 k-points. Each method's structures were relaxed with no field or carriers, and their atoms are held, so only the electrons respond. Electrons are added, or for a negative density taken away, with Fermi–Dirac fillings at 300 K and a truncated Coulomb interaction. So their field is the same on both sides, as between two distant, equal gates. A point is null where that field would pull the electrons out into the vacuum. Energies are the electrons' free energies. There is no magnetism, and spin–orbit coupling only where it's named, though it can decide which valleys the carriers fill. VASP's BRMIX warning comes at the first mixing, since the runs start from neutral atoms. At +0.3, +1 and +3×10¹³ electrons/cm² the carriers can fill light pockets, so all but the energies are from 42×42 k-points. With added electrons, the band edge is also sought between the k-points, every 0.02 Å⁻¹ along the lines of symmetry. Each layer's type of structure is assumed, and it may never have been made in that form. The FFT grids are set by hand, so that compared runs share them, and VASP warns wherever one is under its accurate size.", "definitions": "A stacking's letters are its planes' sites from the bottom, with capitals for the anions and a space between layers. Two layers are parallel if the sites run the same way from the first plane of each to its second. In the eclipsed stacking the facing anions lie over each other, and the hollow ones are a third and two thirds of the cell's long diagonal from it. The bridge lies midway between the hollows. The second hollow is the first's mirror image, with the opposite steps. The potential's step is the electrostatic potential in the vacuum above less that below, and so is positive where the dipole points up. With carriers, each side's sloping potential is carried on to the plane midway between the outermost atoms. Each list runs over the stated points.", "known_errors": ["Against measurements, r²SCAN+rVV10's mean absolute error, as a share of their mean, is 38% for the steps of MoS₂'s and WSe₂'s bilayers with up to 5×10¹² carriers/cm² (Deb et al., arXiv:2206.12215; 9 values, mostly too high; 82% in changes between like cases, with 8 of 13 the right way; mark missed). The marks are our own, and were set beforehand. In rev-vdW-DF2 with spin–orbit coupling the error is 52%, with 13 of those changes the right way. Those devices had one gate, where this calculation has two, and their authors warn that the probe underestimates the step under a gate.", "With the atoms held, the lattice's own response is missing."], "added_electrons_1e13_per_cm2": [-3, -1, -0.3, 0, 0.3, 1, 3], "first hollow (AbC AcB)": {"potential's_step_mV": {"r²SCAN+rVV10": [2.3, 8.0, 13.1, 16.8, 10.6, -0.7, -19.7], "LDA": [22.4, 31.9, 36.8, 39.2, 34.7, 24.8, 0.8]}, "carriers'_share_on_each_layer_from_the_bottom": {"r²SCAN+rVV10": [[0.53, 0.47], [0.55, 0.45], [0.58, 0.42], null, [0.38, 0.62], [0.39, 0.61], [0.43, 0.57]], "LDA": [[0.57, 0.43], [0.59, 0.41], [0.6, 0.4], null, [0.33, 0.67], [0.34, 0.66], [0.36, 0.64]]}, "Fermi_level_over_the_carriers'_band_edge_meV": {"r²SCAN+rVV10": [0.0, 36.0, 70.0, null, -33.0, 6.0, 61.0], "LDA": [0.0, 36.0, 70.0, null, -33.0, 6.0, 61.0]}}, "energies_meV_per_cell": {"the bridge over the first hollow (AbC AcB)": {"r²SCAN+rVV10": [19.64, 19.69, 19.64, 19.6, 19.25, 18.55, 17.28], "LDA": [32.38, 32.1, 31.98, 31.93, 31.2, 29.64, 26.03]}}, "r²SCAN+rVV10_structure_of_the_first_hollow": {"cell_A": [[3.3045, -1.9078, 0.0], [3.3045, 1.9078, 0.0], [0.0, 0.0, 24.0]], "fractional_positions": {"Se": "0.0000 0.0000 0.3035; 0.6667 0.6667 0.4353; 0.0000 0.0000 0.5647; 0.3333 0.3333 0.6965", "Sn": "0.3333 0.3333 0.3693; 0.6667 0.6667 0.6307"}}, "run_times": ["r²SCAN+rVV10 relaxation in VASP, 3 runs (3 to 6 atoms): 83 to 536 s each on 8 vCPUs (AMD EPYC).", "r²SCAN+rVV10 relaxation in VASP (6 atoms): 298 s on 16 vCPUs (Intel Xeon).", "r²SCAN+rVV10 single point with carriers in VASP, 14 runs (6 atoms): 93 to 897 s each on 32 vCPUs (AMD EPYC, Intel Xeon).", "r²SCAN+rVV10 single point and bands with carriers in VASP, 3 runs (6 atoms): 420 to 537 s each on 32 vCPUs (AMD EPYC).", "rev-vdW-DF2 relaxation in VASP, 3 runs (3 to 6 atoms): 99 to 410 s each on 8 vCPUs (AMD EPYC, Intel Xeon).", "rev-vdW-DF2 single point with carriers in VASP, 7 runs (6 atoms): 51 to 104 s each on 16 vCPUs (AMD EPYC, Intel Xeon).", "rev-vdW-DF2 single point and bands with carriers in VASP, 3 runs (6 atoms): 150 to 160 s each on 32 vCPUs (Intel Xeon).", "rev-vdW-DF2 single point with carriers in VASP, 7 runs (6 atoms): 69 to 175 s each on 32 vCPUs (AMD EPYC, Intel Xeon).", "rev-vdW-DF2 single point with carriers and spin–orbit coupling in VASP, 14 runs (6 atoms): 224 to 1,172 s each on 32 vCPUs (AMD EPYC, Intel Xeon).", "rev-vdW-DF2 single point and bands with carriers and spin–orbit coupling in VASP, 3 runs (6 atoms): 981 to 2,003 s each on 32 vCPUs (AMD EPYC, Intel Xeon).", "LDA relaxation in VASP, 3 runs (3 to 6 atoms): 43 to 224 s each on 8 vCPUs (AMD EPYC, Intel Xeon).", "LDA single point with carriers in VASP, 7 runs (6 atoms): 41 to 107 s each on 16 vCPUs (AMD EPYC).", "LDA single point and bands with carriers in VASP, 3 runs (6 atoms): 131 to 167 s each on 32 vCPUs (Intel Xeon).", "LDA single point with carriers in VASP, 7 runs (6 atoms): 64 to 104 s each on 32 vCPUs (AMD EPYC, Intel Xeon)."]}